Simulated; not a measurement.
{"fragment": "Mo(CO)4", "formula": "MoC4O4", "face": "β-Mo₂N(001)", "about": "Part of a network of reactions for the thermal atomic layer deposition of Mo2N on itself. The slab was cut from the crystal at rev-vdW-DF2's lattice (a = 4.244, c = 7.987 Å), and is 10.3 Å thick, with its lowest 67% of atoms held and Mo and N outermost. In rev-vdW-DF2 it had the lowest surface energy of 12 endings with the film's own formula, of 8 low-index faces that aren't polar, each in its smallest cell. In rev-vdW-DF2's tests of this slab with Cl, CO and an adatom, a finer k-mesh than the energies' moved an energy of adsorption by up to 0.03 eV (1.3%), a wider cell (where the site was the same) by 0.01 eV (0.4%), and more held layers by 0.01 eV (0.6%), where the percentages are of those energies' mean size. In rev-vdW-DF2 3.5% of the bulk crystal's phonon modes are imaginary, down to 125i cm⁻¹, so it may distort, though this slab didn't. By that functional's static energies this ending would take up more N wherever the film is stable, so a lone fragment here binds to a face that would probably be partly covered. Vibrations are taken on a rigid slab, so by the reduced mass the stretch of a bond to one of its N, other than H's, can be a quarter or more too low. The film is taken to be this form of the crystal, though it may grow in another, or be amorphous.", "method": "Plane-wave PAW DFT. rev-vdW-DF2 made the structures and vibrations, from starts that learned potentials proposed, and r²SCAN+rVV10, optB88-vdW and RPBE are single points on those structures. optB88-vdW is close kin to rev-vdW-DF2, so their agreement shows little, and RPBE has no dispersion, so it binds large fragments too weakly. A star marks what is adsorbed. Each fragment is alone in its cell on a clean face, where a film that grows is crowded and rough. Energies are electronic, with no zero-point energy unless they say so. The slab is Mo72N36, with its lowest 72 atoms held, in a cell of 1.08 nm² by 27.5 Å, with a dipole correction. Its k-mesh is 2×2 shifted for structures and 3×3 shifted for energies, which are extrapolated from a Gaussian smearing of 0.2 eV. Each energy had a search for lower electronic states. rev-vdW-DF2's also tested for a magnet, and the other methods have spin only where it found one. Free molecules and solids were relaxed in rev-vdW-DF2 too, in cells and meshes of their own, and each method has one cutoff for them and the slab. Atoms count as bonded within 1.22 times the sum of their covalent radii plus 0.1 Å, and hollows of different stacking aren't told apart. Wavenumbers are with the slab held still, so by the reduced mass the stretch of a bond to one of its atoms is too low, by up to about half where that atom is much the lighter.", "search": "The learned potential PET-MAD relaxed 112 starts, which were made by docking it at random sites. It then tried 96 changes to the lowest. Another learned potential relaxed 144 more starts. DFT relaxed 5 of the proposed structures.", "known_errors": ["Against 9 binding energies of H, O and small molecules on Ru, Rh and Ir, derived from measurements, the mean absolute error was 0.33 eV (29% of the mean size) in rev-vdW-DF2, 0.49 (43%) in r²SCAN+rVV10, 0.33 (29%) in optB88-vdW and 0.29 (25%) in RPBE. In rev-vdW-DF2, all of them were too strong. RPBE's error is mostly that of NH₃ and two alkanes, which it binds too weakly or not at all. In rev-vdW-DF2, 7 differences between them of over 0.2 eV (0.61 on average) were 25% off, and 100% had the right sign. So rev-vdW-DF2 missed our pass mark (0.2 eV and 25%, with differences under 50% off and 85% right in sign). Trends between faces are barely tested. No measured case had a halogen, a precursor or a large ligand, or was on Mo or a compound.", "In all 26 whole reactions that were checked against tabulated enthalpies (of metal halides, carbonyls and RuO₄), all four methods put the way from the gaseous precursor to the film too far uphill, by a mean 1.6 to 1.9 eV a molecule (47% to 57% of the mean size). Their spread doesn't show this error, and how it's shared among the steps is unknown.", "A random 75 early fragments were searched again, about three times as hard and from another seed. In rev-vdW-DF2 that found a state over 0.1 eV lower (3% of a mean formation energy) in 6 of them, by at most 0.8 eV. The larger ones among them had had about 50 to 65 starts on PET-MAD, where later ones have 112."], "first_starts_that_became_something_else_on_PET-MAD": {"Mo(CO)3* + CO*": 10}, "formation_energy_eV": {"reaction": "Mo(solid) + 4 CH4(g) + 4 H2O(g) → Mo(CO)4* + 12 H2(g)", "rev-vdW-DF2": 4.8, "r²SCAN+rVV10": 5.5, "optB88-vdW": 4.49, "RPBE": 7.18, "range": "2.69 eV, 49% of their mean size (1.01 eV without RPBE)", "signs": "agree"}, "in_rev-vdW-DF2": {"bonded": "Mo to 3 Mo and 1 N; C to 1 Mo; O to 1 Mo (×2); C to 4 Mo; C to 2 Mo; O to 2 Mo", "bonds_to_the_slab_Å": {"Mo1–N(s)": [2.17], "Mo1–Mo(s)": [2.64, 3.03, 3.13], "C4–Mo(s)": [2.6], "O5–Mo(s)": [2.23], "C6–Mo(s)": [2.14, 2.18, 2.29, 2.42], "O7–Mo(s)": [2.27], "C8–Mo(s)": [2.12, 2.27], "O9–Mo(s)": [2.2, 2.33]}, "own_bonds_Å": {"Mo1–C2": 2.01, "C2–O3": 1.16, "Mo1–C4": 1.9, "C4–O5": 1.24, "C6–O7": 1.33, "Mo1–C8": 2.11, "C8–O9": 1.35}, "bader_charge_e": -2.32, "bader_charges_e": {"Mo1": 1.26, "C2": 0.8, "O3": -1.09, "C4": 0.35, "O5": -1.19, "C6": -0.16, "O7": -1.07, "C8": -0.13, "O9": -1.09}, "work_function_eV": {"clean": 4.15, "with_it": 5.11}, "d_band_centre_of_the_bonded_atoms_when_clean_eV": -0.31, "largest_move_of_a_slab_atom_Å": 0.28, "wavenumbers_cm-1": "39 50 84 114 136 175 194 213 242 257 293 311 385 394 397 423 441 455 476 489 524 556 557 1037 1057 1480 1966", "poses_and_their_eV_above_it_on_the_structures_mesh": [["Mo to 3 Mo and 1 N; C to 1 Mo; O to 1 Mo (×2); C to 4 Mo; C to 2 Mo; O to 2 Mo", 0.0], ["Mo to 4 Mo and 1 N; C to 2 Mo (×2); O to 2 Mo (×2); C to 4 Mo; O to 1 Mo", 0.01], ["Mo to 3 Mo and 1 N; C to 1 Mo (×2); C to 4 Mo; O to 1 Mo (×2)", 0.19], ["Mo to 3 Mo and 1 N; C to 2 Mo; O to 2 Mo; C to 1 Mo; O to 1 Mo", 0.2], ["Mo to 4 Mo and 1 N; C to 2 Mo; O to 2 Mo", 0.25]], "structure_Å": "Mo1 0.00 0.00 1.77; C2 0.53 -0.28 3.69; O3 0.89 -0.51 4.77; C4 0.05 -1.89 1.69; O5 0.26 -3.12 1.70; C6 -3.13 0.62 0.78; O7 -2.35 1.15 1.73; C8 1.92 0.58 1.14; O9 3.26 0.49 1.33; Mo(s) 1.16 -0.89 -0.42; N(s) -0.42 0.59 -0.28; Mo(s) 1.26 2.06 -0.23; Mo(s) -2.04 -0.97 -0.24; Mo(s) 1.06 -3.86 -0.24; Mo(s) -4.75 -0.85 -0.23; Mo(s) -1.92 2.01 -0.32; Mo(s) -4.72 1.91 -0.24; Mo(s) 4.08 1.98 -0.25; Mo(s) 4.02 -0.86 -0.24"}, "notes_on_the_results": {"doubts": ["It has a ligand that touches its Mo only by another atom than the usual C, which is 3.34 Å away."]}, "run_times": ["a search for a fragment's poses with the learned potential PET-MAD (117 atoms): 2,791 s on 16 vCPUs (Intel Xeon).", "relaxations with a learned potential, and not DFT (117 atoms): 38 s on one shared H100.", "rev-vdW-DF2 relaxation of a slab, 6 runs (108 to 117 atoms): 56 to 650 s each on 16 vCPUs (AMD EPYC, Intel Xeon).", "rev-vdW-DF2 single point on a slab, with a search for lower electronic states, 4 runs (108 to 117 atoms): 31 to 1,516 s each on 16 vCPUs (AMD EPYC, Intel Xeon).", "r²SCAN+rVV10 single point on a slab, with a search for lower electronic states, 2 runs (108 to 117 atoms): 227 to 547 s each on 16 vCPUs (AMD EPYC, Intel Xeon).", "optB88-vdW single point on a slab, with a search for lower electronic states, 2 runs (108 to 117 atoms): 95 to 98 s each on 16 vCPUs (AMD EPYC, Intel Xeon).", "RPBE single point on a slab, with a search for lower electronic states, 2 runs (108 to 117 atoms): 122 to 188 s each on 16 vCPUs (Intel Xeon).", "rev-vdW-DF2 force constants of an adsorbate by finite differences in the DFT code, 2 runs (117 atoms): 403 to 757 s each on 16 vCPUs (AMD EPYC)."]}